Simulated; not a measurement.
{"formula": "Nb2O2(Se2O5)(SeO3)2", "space_group": "Pc", "property": "point defect", "of": {"defect": "Ta on Nb's site", "site": ["Nb", "2a", 0.3496, 0.4932, 0.8893]}, "method": {"name": "HSE06 supercell at one k-point, with the atoms held where r²SCAN left them after a search in PBEsol, and corrected for its size", "program": "VASP 6.6.1, with our DFT code for the band gap and the permittivities, and pydefect 0.10.1 for the correction", "known_error": "This sort of defect wasn't checked systematically, but donors' levels deeper than 0.1 eV were 0.3 eV from measured ones on average, and anion vacancies' 0.5 eV; it binds localised holes less deeply than our study in r²SCAN, by up to 2 eV in the widest gaps."}, "notes": ["VASP then ran HSE06 on four of the defect's structures and on the perfect cell, with the atoms held. Those are the states that were stable in r²SCAN or might become so, with any other spin that lay lowest in PBEsol but that neither of the two could hold, and the hybrid hasn't tested any other charge. The valence-band top is the perfect cell's highest level, moved by r²SCAN's step from its k-point to the true top, and the gap of 3.7 eV is HSE06's by our DFT code.", "An electron that might trap itself beside it wasn't sought.", "The remaining notes are on the crystal's structure and ground state.", "The gap in r²SCAN is typically 20 to 30% too narrow, by our tests."], "caution": "Some of these results are doubtful; see the notes after them.", "values": {"stable_charges": null, "transition_levels": null}, "structure": {"cell": {"a": 11.461, "b": 6.724, "c": 7.59, "beta": 108.95}, "sites": [["Nb", "2a", 0, 0.0043, 0], ["Nb", "2a", 0.3496, 0.4932, 0.8893], ["Se", "2a", 0.0126, 0.4442, 0.7393], ["Se", "2a", 0.336, 0.0567, 0.1524], ["Se", "2a", 0.6613, 0.4824, 0.4333], ["Se", "2a", 0.6739, 0.0709, 0.7794], ["O", "2a", 0.0034, 0.0781, 0.2282], ["O", "2a", 0.011, 0.2871, 0.5592], ["O", "2a", 0.168, 0.4784, 0.8323], ["O", "2a", 0.1828, 0.0144, 0.0538], ["O", "2a", 0.3327, 0.2156, 0.3279], ["O", "2a", 0.3552, 0.4212, 0.6647], ["O", "2a", 0.3595, 0.2133, 0.9899], ["O", "2a", 0.5305, 0.4727, 0.5034], ["O", "2a", 0.5879, 0.0995, 0.3288], ["O", "2a", 0.6775, 0.246, 0.964], ["O", "2a", 0.7669, 0.4157, 0.626], ["O", "2a", 0.8205, 0.0212, 0.3891], ["O", "2a", 0.9921, 0.287, 0.9028]], "relaxed_in": "r²SCAN", "starting_structure": "a calculated one from the Materials Project"}, "ground_state": {"method": "r²SCAN", "program": "our DFT code", "energy_above_hull_meV_per_atom": 0, "magnetic_order": "none"}, "notes_on_the_results": {"notes": ["Charges from +4 to −2 were calculated, in a supercell of 76 atoms whose images lie 10.1 Å apart. There, at one mean-value k-point, away from Γ, VASP relaxed 23 defect structures with PBEsol, and then, with r²SCAN, the best at each charge that the defect held. A relaxation stops, often at its first step in the second functional, once it is predicted to gain under 4 meV more in the first or 8 meV in the second, and that gain is counted. One that runs out of steps may have up to 50 meV left. The size correction (after Kumagai and Oba) uses a static permittivity of 12.0 to 19.3 by axis. Of two sites it is on the one that is lowest at a charge of 0, by 0.01 eV in PBEsol. Its other charges were started only there, and on another site its levels may differ.", "Its levels in HSE06 aren't settled, since the study in r²SCAN, with self-interaction taken out, traps a hole on it, and the hybrid binds it less than that study does, and by under 0.6 eV if at all, on a structure from that study.", "Counting from the valence-band top, the study from r²SCAN's energies, in the same gap, has (+3/+1) unsettled at 0.04 eV; (+1/0) at 0.55 eV. That study's energy at a charge of +1 isn't plain r²SCAN's, whose self-interaction tends to spread a carrier. The trapped hole's energy is taken from its orbital, as calculated in the same structure without that carrier. Not all of that study's levels are settled.", "These further numbers aren't settled. By HSE06's own states, at +3, +2, +1 and 0, the metastable (+1/0) lies 0.21 eV above the valence-band top, and (+3/0) lies 0.25 eV above the valence-band top. The energy of so spread a hole depends on the cell. At its one k-point, the perfect crystal's highest filled level lies 0.04 eV below the valence-band top, and the hole gains up to 0.12 eV by exchange with itself."]}, "run_times": {"this_property": ["Our DFT code, r²SCAN single point (38 atoms, 18 k-points): 18 s on 4 vCPUs (AMD EPYC).", "Our DFT code, HSE06 single point with band energies (38 atoms, 18 k-points, bands at 1 k-point): 8.9 min on 16 vCPUs (Intel Xeon).", "Our DFT code, r²SCAN single point with band energies (38 atoms, 36 k-points, bands at 4 k-points): 10 s on 16 vCPUs (AMD EPYC).", "Our DFT code, r²SCAN DFPT Γ-point phonons, permittivity and Born charges with their ground state (38 atoms, 24 k-points, further k-points of its own for the field's response): 11 s on one H100 GPU.", "pydefect, finite-size charge corrections, 29 runs: 2 to 4 s each on 4 vCPUs, summing to 72 s.", "Its runs, timed or not, include those on the perfect crystal, and the semilocal search for the defect's structures."]}}